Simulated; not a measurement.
{"material": "NbNi₃ on SiGe(110)", "family": "metallic compounds on silicon and germanium", "design": {"semiconductor": "SiGe", "face": "(110)", "contact": "NbNi3"}, "name": "NbNi₃ on SiGe(110)", "semiconductor": "SiGe", "semiconductor_face": "(110)", "contact": "NbNi3", "contact_structure": "relaxed from COD 1522733", "contact_space_group": "Pmmn", "spin": "none, so any magnetic order is left out", "terminating_element": null, "segregated_element": null, "method": "Periodic cells of alternating semiconductor and contact, each with two interfaces and its own orientation of the contact, which takes the strain. The learned potential PET-MAD chose each cell's endings and arrangement. Our DFT code then relaxed all but the semiconductor's middle in r²SCAN (PAW, 480 eV). A barrier joins r²SCAN's Fermi level to the bulk's HSE06 band edges through the electrostatic potential in that middle, with spin–orbit coupling in the valence edge. It and the interface energy are means of the cell's two interfaces. The interface energy is against the bulk semiconductor and the strained contact, whose strain energy is the learned potential's, at the chemical potentials given, which are in the middle of any range that is left free, and against the pure element for any added atoms. That with no reservoir has each cell at the potentials that favour it least, of those that the two crystals allow. A relaxation has settled once its forces are under 0.12 eV/Å and the next step promises under 0.03 eV, or once they are under 0.35 eV/Å and two steps have gained under 0.03 eV.", "check_against_measurements": {"summary": "This method failed its comparison with measurements on such contacts. Against published barriers of 12 compound contacts on Si and Ge, half of them sputtered nitrides and most with one reading, it was 0.30 eV off (root mean square). The difference between two contacts was 0.36 eV off, which is worse than the 0.26 eV of predicting none, and had the right sign in only 7 of 18 pairs that differ by 0.2 eV or more. Three of the nitrides, including the worst miss, had an amorphous layer at the interface, which the calculation lacks, but it fails without them too. SiGe and interface energies are unchecked. So these values are this method's, and aren't known to be a real contact's.", "properties": {}}, "notes": ["every interface is clean and at 0 K; the search lets the outer 3 to 4 Å of each crystal mix, which for a reactive metal can take up most or all of the contact, as that may be only 11 Å thick", "the search is short and can miss the lowest arrangement, and the barriers have no image lowering or band bending", "the k-mesh is shifted to leave out the zone's centre, so states at a band's very edge aren't sampled; a negative barrier means that the Fermi level lies in the band, and its size is rough", "VASP supplied the band edges' small steps from the k-mesh to the true extrema, and the spin–orbit shift", "SiGe is an ordered crystal, which stands for the alloy with equal parts"], "caution": "Some of these results are doubtful; see the notes after them.", "electron_barrier_eV": 0.64, "hole_barrier_eV": 0.4, "hse06_band_gap_eV": 1.03, "interface_energy_J_per_m2": 0.4, "interface_energy_with_no_reservoir_J_per_m2": 0.66, "values_are": "means over the cells", "cells_without_a_result": 0, "barrier_standard_error_eV": 0.07, "barrier_standard_error_is": "from the 0.14 eV by which such a contact's cells usually scatter", "chemical_potentials_against_the_elements_eV": {"Si": 0.01, "Ge": 0.01, "Nb": -0.58, "Ni": -0.18}, "cells": [{"contact_face": "(110)", "contact_strains_percent": [0.4, -2.8], "area_angstrom2": 87.0, "formula": "Ge51Nb18Ni73Si52", "electron_barrier_eV": 0.67, "hole_barrier_eV": 0.36, "interface_energy_J_per_m2": 0.42, "k_mesh": [4, 2, 1], "largest_force_eV_per_angstrom": 0.054, "relaxation_settled": true, "thickest_mixed_layer_angstrom": 2.1, "contact_atoms": 91, "contact_atoms_over_3.6_angstrom_from_the_semiconductors": 40, "structure_from_the_learned_potential": {"lattice_angstrom": [[7.841, 0.0, 0.0], [0.0, 11.089, 0.0], [-0.089, 3.191, 36.291]], "species": ["Ni", "Ni", "Ni", "Ni", "Ni", "Ni", "Nb", "Nb", "Nb", "Nb", "Nb", "Nb", "Ni", "Ni", "Ni", "Ni", "Ni", "Ni", "Ni", "Ni", "Ni", "Ni", "Ni", "Ni", "Si", "Ni", "Ni", "Ni", "Ni", "Ni", "Si", "Si", "Si", "Ge", "Si", "Ge", "Ni", "Ge", "Ni", "Si", "Si", "Si", "Ge", "Ge", "Ge", "Ge", "Ge", "Ge", "Ge", "Si", "Si", "Ge", "Si", "Si", "Si", "Si", "Si", "Si", "Ge", "Ge", "Ge", "Ge", "Si", "Si", "Si", "Si", "Ge", "Ge", "Ge", "Ge", "Si", "Si", "Si", "Si", "Ge", "Ge", "Ge", "Ge", "Si", "Si", "Si", "Si", "Ge", "Ge", "Ge", "Ge", "Si", "Si", "Si", "Si", "Ge", "Ge", "Ge", "Ge", "Si", "Si", "Si", "Si", "Ge", "Ge", "Ge", "Ge", "Si", "Si", "Si", "Si", "Ge", "Ge", "Ge", "Ge", "Ge", "Ge", "Si", "Ge", "Si", "Si", "Ge", "Si", "Si", "Si", "Ge", "Ge", "Ge", "Si", "Ge", "Si", "Ni", "Ge", "Ge", "Ge", "Ge", "Si", "Ni", "Si", "Si", "Ni", "Ni", "Ni", "Ni", "Si", "Ni", "Ni", "Ni", "Ni", "Ni", "Ni", "Ni", "Ni", "Ni", "Ni", "Ni", "Ni", "Nb", "Nb", "Nb", "Nb", "Nb", "Nb", "Ni", "Ni", "Ni", "Ni", "Ni", "Ni", "Ni", "Ni", "Ni", "Ni", "Ni", "Ni", "Ni", "Ni", "Ni", "Ni", "Ni", "Ni", "Nb", "Nb", "Nb", "Nb", "Nb", "Nb", "Ni", "Ni", "Ni", "Ni", "Ni", "Ni", "Ni", "Ni", "Ni", "Ni", "Ni", "Ni"], "cartesian_positions_angstrom": [[0.084, 0.354, -15.569], [3.517, 1.021, -15.551], [6.128, 8.404, -15.537], [5.327, 4.034, -15.54], [2.699, 7.734, -15.531], [0.87, 4.744, -15.515], [3.252, 5.263, -14.897], [4.039, 9.724, -14.754], [0.652, 9.025, -14.743], [1.433, 2.382, -14.751], [5.865, 1.63, -14.735], [6.628, 6.03, -14.671], [6.41, 10.315, -13.978], [1.929, -0.02, -13.936], [3.811, 2.933, -13.881], [4.538, 7.325, -13.845], [7.182, 3.652, -13.858], [1.21, 6.652, -13.84], [4.21, 0.578, -13.164], [6.865, 8.037, -13.121], [7.76, 1.203, -13.127], [1.766, 4.314, -13.036], [2.533, 8.647, -12.932], [5.041, 4.885, -12.909], [3.015, 6.178, -12.449], [2.104, 2.006, -12.216], [4.937, 9.277, -12.144], [7.535, 5.546, -12.183], [5.734, 2.431, -12.088], [0.328, 10.068, -12.042], [6.117, 0.106, -11.921], [5.581, 6.767, -11.796], [2.483, 10.756, -11.779], [0.077, 3.222, -11.59], [3.687, 3.532, -11.596], [0.706, 7.772, -11.574], [3.913, 1.299, -10.812], [3.47, 8.082, -10.787], [3.782, 5.569, -10.358], [4.294, 10.352, -10.07], [0.034, -0.095, -9.962], [7.721, 5.26, -9.878], [1.755, 1.608, -9.863], [6.024, 1.598, -9.804], [1.792, 6.654, -9.492], [5.741, 6.494, -9.367], [3.949, 4.366, -8.152], [7.817, 9.693, -7.905], [3.935, 9.588, -7.809], [5.894, 8.24, -7.757], [2.04, 2.854, -7.856], [0.02, 4.095, -7.786], [1.91, 8.281, -7.748], [5.83, 2.859, -7.798], [-0.003, 0.009, -5.927], [0.009, 5.531, -5.868], [3.921, -0.014, -5.911], [3.924, 5.504, -5.958], [5.888, 6.884, -5.812], [5.862, 1.391, -5.894], [1.97, 6.899, -5.818], [1.983, 1.402, -5.921], [1.96, 2.772, -3.921], [1.96, 8.317, -3.921], [5.881, 2.772, -3.921], [5.881, 8.317, -3.921], [0.0, 9.703, -3.921], [0.0, 4.158, -3.921], [3.921, 9.703, -3.921], [3.921, 4.158, -3.921], [3.921, 5.545, -1.96], [3.921, 0.0, -1.96], [0.0, 5.545, -1.96], [0.0, 0.0, -1.96], [1.96, 1.386, -1.96], [1.96, 6.931, -1.96], [5.881, 1.386, -1.96], [5.881, 6.931, -1.96], [5.881, 8.317, 0.0], [5.881, 2.772, 0.0], [1.96, 8.317, 0.0], [1.96, 2.772, 0.0], [3.921, 4.158, 0.0], [3.921, 9.703, 0.0], [0.0, 4.158, 0.0], [0.0, 9.703, 0.0], [0.0, 0.0, 1.96], [0.0, 5.545, 1.96], [3.921, 0.0, 1.96], [3.921, 5.545, 1.96], [5.881, 6.931, 1.96], [5.881, 1.386, 1.96], [1.96, 6.931, 1.96], [1.96, 1.386, 1.96], [1.96, 2.772, 3.921], [1.96, 8.317, 3.921], [5.881, 2.772, 3.921], [5.881, 8.317, 3.921], [0.0, 9.703, 3.921], [0.0, 4.158, 3.921], [3.921, 9.703, 3.921], [3.921, 4.158, 3.921], [3.92, 5.521, 5.903], [3.922, 0.003, 5.908], [-0.014, 5.546, 5.855], [-0.003, 0.022, 5.861], [1.975, 1.397, 5.903], [1.964, 6.915, 5.881], [5.874, 1.403, 5.924], [5.862, 6.92, 5.868], [7.842, 4.128, 7.772], [-0.013, 9.667, 7.764], [5.834, 8.353, 7.793], [3.967, 4.172, 7.9], [1.997, 2.825, 7.859], [1.979, 8.31, 7.834], [3.871, 9.74, 7.896], [5.878, 2.73, 7.959], [0.18, 5.595, 9.622], [7.822, 0.055, 9.655], [5.915, 7.146, 9.834], [2.126, 6.926, 9.827], [1.829, 1.54, 9.855], [4.065, 5.438, 9.959], [5.712, 1.306, 9.961], [3.757, 10.961, 10.033], [6.287, 5.165, 10.953], [1.359, 9.681, 11.072], [0.609, 4.24, 11.671], [5.407, 8.609, 11.821], [4.569, 3.824, 11.833], [7.255, 0.246, 12.102], [3.436, 9.9, 12.098], [2.902, 1.058, 12.174], [1.893, 7.503, 12.221], [0.872, 2.045, 12.25], [5.178, 1.585, 12.292], [2.598, 5.286, 12.388], [7.698, 8.85, 12.61], [5.703, 6.126, 12.841], [0.159, 6.266, 13.033], [6.575, 3.803, 13.166], [3.883, 7.384, 13.264], [1.355, 10.869, 13.283], [5.667, 10.378, 13.329], [3.06, 2.981, 13.34], [1.0, 4.106, 14.107], [7.045, 1.303, 14.107], [4.372, 4.928, 14.179], [1.806, 8.622, 14.192], [6.189, 7.88, 14.21], [3.663, 0.492, 14.201], [2.254, 6.202, 14.881], [4.982, 2.554, 14.944], [1.548, 1.776, 14.963], [7.547, 9.956, 14.998], [4.127, 9.214, 15.001], [6.796, 5.478, 15.154], [2.865, 3.804, 15.771], [7.296, 3.127, 15.777], [5.517, 0.15, 15.777], [4.615, 6.82, 15.779], [2.049, 10.529, 15.8], [0.255, 7.521, 15.8], [3.472, 1.342, 16.604], [6.067, 8.721, 16.614], [0.885, 5.01, 16.635], [7.752, 0.828, 16.615], [2.505, 8.183, 16.595], [5.106, 4.503, 16.623], [5.718, 2.031, 17.438], [0.484, 9.43, 17.451], [3.097, 5.725, 17.414], [3.926, 10.109, 17.435], [6.514, 6.425, 17.487], [1.312, 2.704, 17.444], [6.276, 10.704, 18.265], [1.034, 7.006, 18.271], [3.646, 3.305, 18.264], [7.054, 4.036, 18.269], [1.827, 0.353, 18.277], [4.434, 7.741, 18.257], [4.178, 0.934, 19.083], [6.784, 8.345, 19.104], [1.559, 4.628, 19.081], [7.608, 1.622, 19.095], [2.368, 9.033, 19.056], [4.996, 5.309, 19.087], [5.581, 2.826, 19.911], [0.344, 10.232, 19.958], [2.983, 6.487, 19.879], [2.024, 2.324, 19.915], [4.65, 9.723, 19.916], [7.256, 6.021, 19.927]]}, "structure_relaxed_in_r2scan": {"lattice_angstrom": [[7.841, 0.0, 0.0], [0.0, 11.089, 0.0], [-0.07, 3.204, 36.306]], "species": ["Ni", "Ni", "Ni", "Ni", "Ni", "Ni", "Nb", "Nb", "Nb", "Nb", "Nb", "Nb", "Ni", "Ni", "Ni", "Ni", "Ni", "Ni", "Ni", "Ni", "Ni", "Ni", "Ni", "Ni", "Si", "Ni", "Ni", "Ni", "Ni", "Ni", "Si", "Si", "Si", "Ge", "Si", "Ge", "Ni", "Ge", "Ni", "Si", "Si", "Si", "Ge", "Ge", "Ge", "Ge", "Ge", "Ge", "Ge", "Si", "Si", "Ge", "Si", "Si", "Si", "Si", "Si", "Si", "Ge", "Ge", "Ge", "Ge", "Si", "Si", "Si", "Si", "Ge", "Ge", "Ge", "Ge", "Si", "Si", "Si", "Si", "Ge", "Ge", "Ge", "Ge", "Si", "Si", "Si", "Si", "Ge", "Ge", "Ge", "Ge", "Si", "Si", "Si", "Si", "Ge", "Ge", "Ge", "Ge", "Si", "Si", "Si", "Si", "Ge", "Ge", "Ge", "Ge", "Si", "Si", "Si", "Si", "Ge", "Ge", "Ge", "Ge", "Ge", "Ge", "Si", "Ge", "Si", "Si", "Ge", "Si", "Si", "Si", "Ge", "Ge", "Ge", "Si", "Ge", "Si", "Ni", "Ge", "Ge", "Ge", "Ge", "Si", "Ni", "Si", "Si", "Ni", "Ni", "Ni", "Ni", "Si", "Ni", "Ni", "Ni", "Ni", "Ni", "Ni", "Ni", "Ni", "Ni", "Ni", "Ni", "Ni", "Nb", "Nb", "Nb", "Nb", "Nb", "Nb", "Ni", "Ni", "Ni", "Ni", "Ni", "Ni", "Ni", "Ni", "Ni", "Ni", "Ni", "Ni", "Ni", "Ni", "Ni", "Ni", "Ni", "Ni", "Nb", "Nb", "Nb", "Nb", "Nb", "Nb", "Ni", "Ni", "Ni", "Ni", "Ni", "Ni", "Ni", "Ni", "Ni", "Ni", "Ni", "Ni"], "cartesian_positions_angstrom": [[0.084, 0.361, -15.569], [3.519, 1.019, -15.548], [6.134, 8.397, -15.544], [5.327, 4.031, -15.546], [2.711, 7.726, -15.535], [0.894, 4.739, -15.539], [3.248, 5.258, -14.885], [4.049, 9.72, -14.76], [0.664, 9.015, -14.757], [1.42, 2.388, -14.747], [5.86, 1.632, -14.731], [6.64, 6.026, -14.686], [6.43, 10.311, -13.983], [1.912, -0.029, -13.925], [3.791, 2.93, -13.87], [4.537, 7.312, -13.839], [7.175, 3.65, -13.863], [1.221, 6.654, -13.82], [4.169, 0.571, -13.14], [6.885, 8.013, -13.129], [7.762, 1.211, -13.097], [1.771, 4.325, -13.013], [2.565, 8.676, -12.946], [5.055, 4.886, -12.907], [3.031, 6.173, -12.439], [2.102, 2.014, -12.196], [4.994, 9.262, -12.153], [7.557, 5.551, -12.167], [5.723, 2.441, -12.109], [0.32, 10.083, -12.061], [6.093, 0.13, -11.936], [5.578, 6.773, -11.81], [2.446, 10.768, -11.761], [0.052, 3.222, -11.561], [3.673, 3.545, -11.592], [0.724, 7.802, -11.608], [3.91, 1.284, -10.784], [3.453, 8.108, -10.8], [3.779, 5.59, -10.339], [4.3, 10.322, -10.093], [0.064, -0.113, -9.975], [7.724, 5.229, -9.849], [1.737, 1.635, -9.85], [6.093, 1.647, -9.837], [1.774, 6.654, -9.515], [5.76, 6.476, -9.39], [3.92, 4.371, -8.144], [7.808, 9.687, -7.913], [3.933, 9.593, -7.816], [5.89, 8.232, -7.768], [2.024, 2.853, -7.825], [0.001, 4.086, -7.746], [1.91, 8.278, -7.755], [5.809, 2.85, -7.788], [-0.011, 0.005, -5.934], [0.003, 5.551, -5.854], [3.92, -0.021, -5.903], [3.921, 5.509, -5.95], [5.879, 6.889, -5.814], [5.851, 1.386, -5.889], [1.97, 6.907, -5.82], [1.98, 1.388, -5.909], [1.96, 2.772, -3.921], [1.96, 8.317, -3.921], [5.881, 2.772, -3.921], [5.881, 8.317, -3.921], [0.0, 9.703, -3.921], [0.0, 4.158, -3.921], [3.921, 9.703, -3.921], [3.921, 4.158, -3.921], [3.921, 5.545, -1.96], [3.921, 0.0, -1.96], [0.0, 5.545, -1.96], [0.0, 0.0, -1.96], [1.96, 1.386, -1.96], [1.96, 6.931, -1.96], [5.881, 1.386, -1.96], [5.881, 6.931, -1.96], [5.881, 8.317, 0.0], [5.881, 2.772, 0.0], [1.96, 8.317, 0.0], [1.96, 2.772, 0.0], [3.921, 4.158, 0.0], [3.921, 9.703, 0.0], [0.0, 4.158, 0.0], [0.0, 9.703, 0.0], [0.0, 0.0, 1.96], [0.0, 5.545, 1.96], [3.921, 0.0, 1.96], [3.921, 5.545, 1.96], [5.881, 6.931, 1.96], [5.881, 1.386, 1.96], [1.96, 6.931, 1.96], [1.96, 1.386, 1.96], [1.96, 2.772, 3.921], [1.96, 8.317, 3.921], [5.881, 2.772, 3.921], [5.881, 8.317, 3.921], [0.0, 9.703, 3.921], [0.0, 4.158, 3.921], [3.921, 9.703, 3.921], [3.921, 4.158, 3.921], [3.915, 5.54, 5.88], [3.919, 0.011, 5.899], [-0.018, 5.545, 5.85], [0.003, 0.019, 5.857], [1.969, 1.407, 5.912], [1.953, 6.914, 5.88], [5.878, 1.398, 5.918], [5.861, 6.919, 5.856], [7.813, 4.144, 7.776], [-0.018, 9.677, 7.767], [5.836, 8.356, 7.766], [3.962, 4.196, 7.862], [1.99, 2.851, 7.859], [1.965, 8.302, 7.834], [3.852, 9.732, 7.875], [5.855, 2.732, 7.938], [0.183, 5.615, 9.63], [7.799, 0.103, 9.625], [5.971, 7.164, 9.824], [2.147, 6.925, 9.838], [1.816, 1.568, 9.874], [4.103, 5.447, 9.918], [5.676, 1.321, 9.961], [3.752, 10.94, 9.996], [6.258, 5.133, 10.922], [1.289, 9.681, 11.056], [0.584, 4.231, 11.684], [5.385, 8.616, 11.802], [4.511, 3.866, 11.836], [7.264, 0.22, 12.126], [3.395, 9.868, 12.057], [2.948, 1.05, 12.188], [1.859, 7.484, 12.218], [0.886, 2.015, 12.201], [5.183, 1.644, 12.306], [2.539, 5.262, 12.46], [7.682, 8.812, 12.612], [5.686, 6.129, 12.819], [0.138, 6.245, 13.065], [6.55, 3.87, 13.151], [3.867, 7.376, 13.23], [1.377, 10.87, 13.276], [5.656, 10.376, 13.302], [3.059, 2.965, 13.367], [0.993, 4.096, 14.139], [7.062, 1.318, 14.108], [4.377, 4.933, 14.183], [1.835, 8.631, 14.167], [6.164, 7.876, 14.208], [3.688, 0.5, 14.211], [2.256, 6.206, 14.91], [4.986, 2.57, 14.964], [1.551, 1.758, 14.994], [7.548, 9.949, 14.967], [4.13, 9.21, 15.01], [6.787, 5.465, 15.165], [2.871, 3.79, 15.796], [7.288, 3.109, 15.817], [5.525, 0.146, 15.786], [4.608, 6.814, 15.799], [2.046, 10.517, 15.799], [0.257, 7.519, 15.785], [3.478, 1.331, 16.618], [6.069, 8.714, 16.617], [0.882, 4.999, 16.641], [7.761, 0.807, 16.631], [2.503, 8.191, 16.611], [5.099, 4.51, 16.651], [5.727, 2.027, 17.452], [0.489, 9.419, 17.441], [3.094, 5.719, 17.434], [3.943, 10.115, 17.435], [6.53, 6.433, 17.497], [1.324, 2.704, 17.458], [6.293, 10.695, 18.273], [1.046, 7.005, 18.282], [3.661, 3.293, 18.282], [7.056, 4.043, 18.285], [1.835, 0.35, 18.28], [4.437, 7.751, 18.265], [4.187, 0.934, 19.096], [6.788, 8.347, 19.112], [1.565, 4.631, 19.099], [7.618, 1.621, 19.111], [2.38, 9.035, 19.063], [5.003, 5.312, 19.105], [5.6, 2.832, 19.926], [0.367, 10.227, 19.961], [2.992, 6.491, 19.896], [2.038, 2.338, 19.925], [4.671, 9.721, 19.92], [7.263, 6.035, 19.937]]}}, {"contact_face": "(110)", "contact_strains_percent": [6.4, 3.1], "area_angstrom2": 65.2, "formula": "Ge38Nb16Ni61Si39", "electron_barrier_eV": 0.63, "hole_barrier_eV": 0.41, "interface_energy_J_per_m2": 0.02, "depth_of_the_deepest_atom_whose_bonding_differs_from_the_bulks_angstrom": 4.0, "k_mesh": [4, 4, 1], "largest_force_eV_per_angstrom": 0.056, "relaxation_settled": true, "thickest_mixed_layer_angstrom": 2.8, "contact_atoms": 77, "contact_atoms_over_3.6_angstrom_from_the_semiconductors": 39, "structure_from_the_learned_potential": {"lattice_angstrom": [[3.921, 5.545, 0.0], [-7.841, 5.545, 0.0], [-1.936, -2.402, 38.001]], "species": ["Ni", "Ni", "Ni", "Ni", "Nb", "Nb", "Nb", "Nb", "Ni", "Ni", "Ni", "Ni", "Ni", "Ni", "Si", "Ge", "Si", "Ni", "Ge", "Si", "Ni", "Ni", "Ni", "Ni", "Ge", "Ni", "Si", "Si", "Ni", "Si", "Ge", "Ge", "Ge", "Ge", "Si", "Ge", "Si", "Ge", "Si", "Si", "Si", "Si", "Ge", "Ge", "Ge", "Si", "Si", "Si", "Ge", "Ge", "Ge", "Si", "Si", "Si", "Ge", "Ge", "Ge", "Si", "Si", "Si", "Ge", "Ge", "Ge", "Si", "Si", "Si", "Ge", "Ge", "Ge", "Si", "Si", "Si", "Ge", "Ge", "Ge", "Si", "Si", "Si", "Ge", "Ge", "Ge", "Si", "Si", "Si", "Ge", "Ge", "Ge", "Ge", "Ge", "Ge", "Si", "Ni", "Si", "Ni", "Ni", "Si", "Si", "Ni", "Ge", "Ni", "Si", "Ge", "Ni", "Ni", "Ni", "Si", "Ni", "Ni", "Ni", "Ni", "Nb", "Nb", "Nb", "Nb", "Ni", "Ni", "Ni", "Ni", "Ni", "Ni", "Ni", "Ni", "Ni", "Ni", "Ni", "Ni", "Nb", "Nb", "Nb", "Nb", "Ni", "Ni", "Ni", "Ni", "Ni", "Ni", "Ni", "Ni", "Ni", "Ni", "Ni", "Ni", "Nb", "Nb", "Nb", "Nb", "Ni", "Ni", "Ni", "Ni", "Ni", "Ni", "Ni", "Ni"], "cartesian_positions_angstrom": [[-0.546, 2.49, -15.405], [0.202, 6.172, -15.256], [-3.677, 8.712, -15.281], [-4.447, 5.19, -15.254], [-7.11, 5.543, -14.52], [-3.051, 3.103, -14.476], [1.741, 3.953, -14.45], [-2.353, 6.64, -14.377], [-0.818, 4.402, -13.873], [2.202, 6.59, -13.798], [-4.958, 7.085, -13.751], [-1.52, 9.118, -13.572], [0.439, 2.155, -13.278], [-3.788, 9.006, -12.876], [-3.98, 5.158, -12.873], [-0.077, 6.51, -12.808], [-1.408, 2.937, -12.169], [-6.205, 5.622, -12.116], [2.812, 5.243, -12.052], [-5.733, 8.128, -11.851], [0.5, 4.283, -11.774], [-1.931, 5.185, -11.722], [-3.595, 3.16, -11.623], [-3.828, 6.896, -11.311], [-2.078, 8.793, -11.252], [-0.018, 1.543, -10.939], [-3.742, 4.933, -10.138], [-3.467, 10.593, -10.043], [2.245, 3.995, -9.986], [0.13, 5.487, -9.946], [-2.197, 1.798, -9.95], [-1.958, 6.77, -9.735], [-5.657, 6.823, -9.692], [0.014, 4.208, -7.873], [1.961, 2.788, -7.838], [-3.948, 4.131, -7.852], [-1.961, 8.214, -7.803], [-3.882, 9.651, -7.851], [-1.953, 2.836, -7.828], [-3.942, 5.536, -5.902], [-7.842, 5.546, -5.914], [0.028, 5.541, -5.882], [-1.954, 6.883, -5.838], [-5.883, 6.931, -5.871], [1.973, 6.945, -5.9], [-1.96, 8.317, -3.921], [-5.881, 8.317, -3.921], [-1.96, 2.772, -3.921], [-3.921, 4.158, -3.921], [-3.921, 9.703, -3.921], [0.0, 4.158, -3.921], [-3.921, 5.545, -1.96], [0.0, 0.0, -1.96], [0.0, 5.545, -1.96], [-1.96, 6.931, -1.96], [-5.881, 6.931, -1.96], [1.96, 6.931, -1.96], [-1.96, 8.317, 0.0], [-5.881, 8.317, 0.0], [-1.96, 2.772, 0.0], [-3.921, 4.158, 0.0], [-3.921, 9.703, 0.0], [0.0, 4.158, 0.0], [-3.921, 5.545, 1.96], [-7.841, 5.545, 1.96], [0.0, 5.545, 1.96], [-1.96, 6.931, 1.96], [-5.881, 6.931, 1.96], [1.96, 6.931, 1.96], [-1.96, 8.317, 3.921], [1.96, 2.772, 3.921], [-1.96, 2.772, 3.921], [-3.921, 4.158, 3.921], [-3.921, 9.703, 3.921], [0.0, 4.158, 3.921], [-3.948, 5.586, 5.847], [-7.853, 5.481, 5.984], [0.012, 5.517, 5.93], [-1.949, 6.89, 5.815], [-5.926, 6.905, 5.824], [1.97, 6.926, 5.917], [1.922, 2.787, 7.716], [-1.948, 2.903, 7.791], [-1.871, 8.206, 7.778], [-3.949, 4.223, 7.786], [-3.851, 9.58, 8.003], [0.02, 4.285, 8.036], [-6.06, 6.877, 9.55], [-1.365, 6.585, 9.539], [-2.936, 2.099, 9.799], [-4.309, 4.832, 10.15], [0.673, 5.278, 10.168], [2.834, 4.738, 10.229], [-6.71, 4.759, 10.267], [-2.743, 6.003, 11.296], [1.311, 3.136, 11.373], [-1.003, 4.585, 11.558], [-5.146, 6.723, 11.653], [-2.326, 8.388, 11.678], [-2.995, 3.452, 11.687], [1.623, 6.59, 11.965], [0.307, 0.622, 11.951], [-0.635, 6.748, 12.479], [-4.517, 9.273, 12.39], [-0.634, 2.621, 12.549], [-4.198, 5.033, 12.873], [0.804, 4.62, 13.164], [-3.386, 7.152, 13.466], [-6.385, 4.947, 13.493], [-2.648, 2.265, 13.828], [-5.962, 7.73, 14.057], [-1.866, 4.835, 14.115], [-1.162, 8.441, 14.326], [2.867, 5.77, 14.28], [-3.815, 9.08, 14.954], [-0.55, 2.76, 15.022], [-4.485, 5.48, 15.078], [0.06, 6.221, 15.057], [-6.86, 5.975, 15.751], [-3.091, 3.349, 15.9], [-2.491, 6.925, 15.757], [1.458, 4.18, 15.652], [-4.951, 7.484, 16.486], [-1.022, 4.65, 16.573], [-1.794, 9.389, 16.565], [2.12, 6.662, 16.513], [-3.509, 5.308, 17.41], [0.439, 2.477, 17.311], [-4.35, 10.01, 17.299], [-0.434, 7.212, 17.342], [-2.948, 7.807, 18.066], [1.014, 5.024, 18.019], [-6.07, 5.854, 18.086], [-2.144, 3.077, 18.115], [-5.321, 8.206, 18.855], [-1.35, 5.431, 18.876], [-4.853, 3.725, 18.88], [-0.929, 0.972, 18.853], [-3.331, 9.724, 19.671], [0.607, 6.937, 19.673], [-4.17, 6.092, 19.738], [-0.168, 3.344, 19.637], [-1.934, 7.476, 20.396], [2.018, 4.728, 20.367], [-6.703, 6.694, 20.436], [-2.741, 3.953, 20.418], [-5.22, 4.411, 21.229], [-1.299, 1.767, 21.221], [-4.449, 8.087, 21.175], [-0.584, 5.374, 21.191], [-3.826, 10.507, 22.015], [0.134, 7.81, 21.96], [-3.191, 5.949, 22.054], [0.636, 3.278, 21.937]]}, "structure_relaxed_in_r2scan": {"lattice_angstrom": [[3.921, 5.545, 0.0], [-7.841, 5.545, 0.0], [-1.888, -2.352, 37.987]], "species": ["Ni", "Ni", "Ni", "Ni", "Nb", "Nb", "Nb", "Nb", "Ni", "Ni", "Ni", "Ni", "Ni", "Ni", "Si", "Ge", "Si", "Ni", "Ge", "Si", "Ni", "Ni", "Ni", "Ni", "Ge", "Ni", "Si", "Si", "Ni", "Si", "Ge", "Ge", "Ge", "Ge", "Si", "Ge", "Si", "Ge", "Si", "Si", "Si", "Si", "Ge", "Ge", "Ge", "Si", "Si", "Si", "Ge", "Ge", "Ge", "Si", "Si", "Si", "Ge", "Ge", "Ge", "Si", "Si", "Si", "Ge", "Ge", "Ge", "Si", "Si", "Si", "Ge", "Ge", "Ge", "Si", "Si", "Si", "Ge", "Ge", "Ge", "Si", "Si", "Si", "Ge", "Ge", "Ge", "Si", "Si", "Si", "Ge", "Ge", "Ge", "Ge", "Ge", "Ge", "Si", "Ni", "Si", "Ni", "Ni", "Si", "Si", "Ni", "Ge", "Ni", "Si", "Ge", "Ni", "Ni", "Ni", "Si", "Ni", "Ni", "Ni", "Ni", "Nb", "Nb", "Nb", "Nb", "Ni", "Ni", "Ni", "Ni", "Ni", "Ni", "Ni", "Ni", "Ni", "Ni", "Ni", "Ni", "Nb", "Nb", "Nb", "Nb", "Ni", "Ni", "Ni", "Ni", "Ni", "Ni", "Ni", "Ni", "Ni", "Ni", "Ni", "Ni", "Nb", "Nb", "Nb", "Nb", "Ni", "Ni", "Ni", "Ni", "Ni", "Ni", "Ni", "Ni"], "cartesian_positions_angstrom": [[-0.556, 2.463, -15.396], [0.192, 6.154, -15.277], [-3.693, 8.726, -15.299], [-4.455, 5.182, -15.249], [-7.088, 5.542, -14.53], [-3.063, 3.093, -14.498], [1.739, 3.944, -14.479], [-2.322, 6.636, -14.389], [-0.8, 4.407, -13.882], [2.192, 6.574, -13.785], [-4.951, 7.094, -13.759], [-1.495, 9.09, -13.564], [0.436, 2.14, -13.268], [-3.774, 9.016, -12.857], [-3.973, 5.192, -12.89], [-0.069, 6.501, -12.786], [-1.404, 2.927, -12.192], [-6.178, 5.594, -12.104], [2.863, 5.26, -12.043], [-5.739, 8.112, -11.878], [0.501, 4.272, -11.757], [-1.94, 5.178, -11.755], [-3.584, 3.169, -11.649], [-3.866, 6.88, -11.273], [-2.062, 8.795, -11.234], [-0.008, 1.581, -10.93], [-3.717, 4.918, -10.144], [-3.428, 10.626, -10.013], [2.398, 3.881, -10.041], [0.175, 5.478, -9.915], [-2.21, 1.825, -9.965], [-1.928, 6.748, -9.736], [-5.666, 6.816, -9.643], [-0.022, 4.216, -7.845], [1.925, 2.814, -7.804], [-3.97, 4.14, -7.842], [-1.984, 8.212, -7.803], [-3.905, 9.651, -7.824], [-1.974, 2.836, -7.816], [-3.948, 5.547, -5.89], [-7.85, 5.559, -5.898], [0.008, 5.548, -5.864], [-1.963, 6.894, -5.832], [-5.887, 6.941, -5.869], [1.956, 6.944, -5.894], [-1.96, 8.317, -3.921], [-5.881, 8.317, -3.921], [-1.96, 2.772, -3.921], [-3.921, 4.158, -3.921], [-3.921, 9.703, -3.921], [0.0, 4.158, -3.921], [-3.921, 5.545, -1.96], [0.0, 0.0, -1.96], [0.0, 5.545, -1.96], [-1.96, 6.931, -1.96], [-5.881, 6.931, -1.96], [1.96, 6.931, -1.96], [-1.96, 8.317, 0.0], [-5.881, 8.317, 0.0], [-1.96, 2.772, 0.0], [-3.921, 4.158, 0.0], [-3.921, 9.703, 0.0], [0.0, 4.158, 0.0], [-3.921, 5.545, 1.96], [-7.841, 5.545, 1.96], [0.0, 5.545, 1.96], [-1.96, 6.931, 1.96], [-5.881, 6.931, 1.96], [1.96, 6.931, 1.96], [-1.96, 8.317, 3.921], [1.96, 2.772, 3.921], [-1.96, 2.772, 3.921], [-3.921, 4.158, 3.921], [-3.921, 9.703, 3.921], [0.0, 4.158, 3.921], [-3.942, 5.585, 5.843], [-7.849, 5.477, 5.972], [0.009, 5.52, 5.913], [-1.946, 6.89, 5.808], [-5.923, 6.9, 5.816], [1.971, 6.919, 5.904], [1.937, 2.8, 7.695], [-1.945, 2.892, 7.778], [-1.88, 8.214, 7.762], [-3.954, 4.224, 7.789], [-3.841, 9.602, 8.024], [0.031, 4.281, 8.012], [-6.102, 6.892, 9.541], [-1.358, 6.67, 9.595], [-2.915, 2.069, 9.79], [-4.322, 4.882, 10.134], [0.626, 5.257, 10.154], [2.801, 4.773, 10.274], [-6.733, 4.787, 10.249], [-2.744, 6.001, 11.33], [1.278, 3.142, 11.364], [-1.009, 4.557, 11.564], [-5.16, 6.707, 11.638], [-2.302, 8.468, 11.727], [-3.029, 3.457, 11.67], [1.605, 6.614, 11.971], [0.298, 0.619, 11.943], [-0.639, 6.741, 12.443], [-4.554, 9.247, 12.371], [-0.64, 2.606, 12.564], [-4.218, 5.035, 12.881], [0.802, 4.637, 13.131], [-3.403, 7.154, 13.468], [-6.398, 4.954, 13.49], [-2.671, 2.269, 13.815], [-6.002, 7.706, 14.048], [-1.883, 4.825, 14.148], [-1.156, 8.406, 14.338], [2.84, 5.744, 14.295], [-3.821, 9.087, 14.959], [-0.566, 2.732, 15.038], [-4.504, 5.472, 15.083], [0.062, 6.205, 15.056], [-6.889, 5.989, 15.759], [-3.095, 3.314, 15.918], [-2.494, 6.91, 15.758], [1.454, 4.162, 15.655], [-4.963, 7.498, 16.479], [-1.042, 4.646, 16.571], [-1.802, 9.383, 16.57], [2.142, 6.637, 16.518], [-3.505, 5.299, 17.396], [0.449, 2.475, 17.322], [-4.358, 10.0, 17.299], [-0.448, 7.204, 17.344], [-2.946, 7.782, 18.083], [1.011, 5.016, 18.028], [-6.069, 5.859, 18.083], [-2.147, 3.063, 18.118], [-5.332, 8.237, 18.854], [-1.39, 5.464, 18.875], [-4.838, 3.722, 18.863], [-0.901, 0.969, 18.851], [-3.313, 9.752, 19.652], [0.623, 6.954, 19.656], [-4.129, 6.112, 19.707], [-0.147, 3.37, 19.625], [-1.896, 7.506, 20.395], [2.052, 4.749, 20.357], [-6.675, 6.709, 20.414], [-2.735, 3.98, 20.396], [-5.192, 4.443, 21.217], [-1.27, 1.79, 21.205], [-4.431, 8.116, 21.154], [-0.558, 5.397, 21.175], [-3.796, 10.541, 21.999], [0.185, 7.812, 21.936], [-3.178, 5.995, 22.026], [0.705, 3.292, 21.918]]}}, {"contact_face": "(111)", "contact_strains_percent": [0.1, -1.1], "area_angstrom2": 108.7, "formula": "Ge63Nb26Ni89Si62", "electron_barrier_eV": 0.62, "hole_barrier_eV": 0.41, "interface_energy_J_per_m2": 0.59, "depth_of_the_deepest_atom_whose_bonding_differs_from_the_bulks_angstrom": 4.2, "k_mesh": [4, 2, 1], "largest_force_eV_per_angstrom": 0.085, "relaxation_settled": true, "thickest_mixed_layer_angstrom": 3.0, "contact_atoms": 115, "contact_atoms_over_3.6_angstrom_from_the_semiconductors": 52, "structure_from_the_learned_potential": {"lattice_angstrom": [[-3.921, 5.545, 0.0], [-11.762, -11.089, 0.0], [-1.025, -1.26, 35.839]], "species": ["Ni", "Ni", "Ni", "Ni", "Ni", "Ni", "Nb", "Nb", "Nb", "Ni", "Ni", "Ni", "Ni", "Ni", "Ni", "Nb", "Nb", "Nb", "Si", "Ni", "Ni", "Ni", "Ni", "Ni", "Ni", "Ni", "Si", "Ni", "Ge", "Ni", "Ni", "Ni", "Si", "Ge", "Ge", "Si", "Si", "Ge", "Ni", "Si", "Ge", "Ge", "Ge", "Ni", "Nb", "Si", "Si", "Ge", "Si", "Si", "Ge", "Si", "Ge", "Ge", "Si", "Ge", "Ge", "Si", "Si", "Si", "Si", "Si", "Ge", "Ge", "Ge", "Ge", "Ge", "Si", "Si", "Si", "Si", "Si", "Ge", "Ge", "Ge", "Ge", "Ge", "Si", "Si", "Si", "Si", "Si", "Ge", "Ge", "Ge", "Ge", "Ge", "Si", "Si", "Si", "Si", "Si", "Ge", "Ge", "Ge", "Ge", "Ge", "Si", "Si", "Si", "Si", "Si", "Ge", "Ge", "Ge", "Ge", "Ge", "Si", "Si", "Si", "Si", "Si", "Ge", "Ge", "Ge", "Ge", "Ge", "Si", "Si", "Si", "Si", "Si", "Ge", "Ge", "Ge", "Ge", "Ge", "Si", "Ge", "Si", "Si", "Ge", "Ge", "Ge", "Ge", "Si", "Si", "Ge", "Ge", "Ge", "Si", "Si", "Ge", "Si", "Ge", "Si", "Si", "Ge", "Ge", "Ni", "Ni", "Si", "Ge", "Ge", "Ni", "Ni", "Si", "Si", "Ni", "Nb", "Ni", "Si", "Ni", "Ge", "Si", "Ni", "Ni", "Ni", "Ni", "Ni", "Ni", "Ni", "Ni", "Ni", "Nb", "Ni", "Nb", "Nb", "Ni", "Ni", "Ni", "Ni", "Ni", "Nb", "Nb", "Nb", "Ni", "Ni", "Ni", "Ni", "Ni", "Ni", "Ni", "Ni", "Ni", "Ni", "Ni", "Ni", "Nb", "Nb", "Nb", "Ni", "Ni", "Ni", "Ni", "Ni", "Ni", "Nb", "Nb", "Nb", "Ni", "Ni", "Ni", "Ni", "Ni", "Ni", "Ni", "Ni", "Ni", "Ni", "Ni", "Ni", "Nb", "Nb", "Nb", "Ni", "Ni", "Ni", "Ni", "Ni", "Ni", "Nb", "Nb", "Nb", "Ni", "Ni", "Ni", "Ni", "Ni", "Ni"], "cartesian_positions_angstrom": [[-6.818, 1.598, -14.299], [-11.919, -9.497, -14.304], [-9.301, -4.034, -14.267], [-4.47, 2.642, -14.1], [-7.085, -2.825, -14.097], [-9.639, -8.465, -14.12], [-14.881, -6.279, -13.671], [-5.824, -0.692, -13.602], [-8.291, -6.365, -13.568], [-6.05, -5.074, -13.584], [-12.59, -5.146, -13.607], [-3.476, 0.43, -13.571], [-11.272, -3.128, -13.093], [-2.065, 2.57, -13.064], [-4.85, -2.945, -12.933], [-2.488, -1.815, -12.91], [-11.439, -7.285, -12.967], [-9.105, -1.801, -12.848], [-7.77, -4.072, -12.265], [-1.144, 0.229, -12.283], [-7.842, 0.32, -12.2], [-5.534, 1.424, -12.157], [-10.571, -9.73, -12.111], [-9.926, -5.142, -11.866], [-4.045, 3.394, -11.724], [-6.867, -2.05, -11.54], [-12.122, -4.472, -11.501], [-9.309, -7.709, -11.331], [-3.233, 1.209, -11.418], [-13.337, -6.469, -11.449], [-4.397, -0.879, -11.336], [-6.307, -5.559, -11.196], [-10.944, -2.182, -11.011], [-3.575, -3.156, -10.843], [-12.449, -8.707, -11.025], [-15.342, -5.895, -10.537], [-11.088, -6.451, -10.34], [-6.329, -0.008, -10.348], [-9.086, -3.314, -10.285], [-8.554, -1.1, -10.174], [-8.375, -5.703, -9.93], [-5.9, -3.608, -10.028], [-13.712, -4.208, -9.731], [-3.714, 2.477, -9.333], [-1.959, -1.315, -9.783], [-4.128, 0.222, -9.234], [-5.756, 2.024, -8.382], [-1.63, 1.193, -9.127], [-9.781, -2.873, -8.108], [-13.766, -8.108, -7.673], [-11.666, -6.911, -7.936], [-9.789, -8.389, -7.734], [-7.842, -7.003, -7.82], [-7.94, -1.376, -7.785], [-5.902, -2.692, -7.803], [-4.093, 4.3, -7.856], [-3.791, -1.535, -7.655], [-7.853, 0.051, -5.876], [-3.905, -0.0, -5.842], [-0.027, 0.027, -5.848], [-11.7, -5.552, -5.927], [-7.864, -5.553, -5.901], [-9.795, -4.115, -5.973], [-5.915, -4.153, -5.892], [-5.862, 1.396, -5.98], [-1.975, 1.423, -5.831], [-13.696, -4.229, -5.82], [-5.881, 2.772, -3.921], [-1.96, 2.772, -3.921], [-9.802, -8.317, -3.921], [-9.802, -2.772, -3.921], [-5.881, -2.772, -3.921], [-7.841, -1.386, -3.921], [-3.921, -1.386, -3.921], [-3.921, 4.158, -3.921], [-11.762, -6.931, -3.921], [-7.841, -6.931, -3.921], [0.0, 0.0, -1.96], [-11.762, -5.545, -1.96], [-7.841, -5.545, -1.96], [-7.841, 0.0, -1.96], [-3.921, 0.0, -1.96], [-5.881, 1.386, -1.96], [-1.96, 1.386, -1.96], [-13.722, -4.158, -1.96], [-9.802, -4.158, -1.96], [-5.881, -4.158, -1.96], [-9.802, -8.317, 0.0], [-9.802, -2.772, 0.0], [-5.881, -2.772, 0.0], [-5.881, 2.772, 0.0], [-1.96, 2.772, 0.0], [-3.921, 4.158, 0.0], [-11.762, -6.931, 0.0], [-7.841, -6.931, 0.0], [-7.841, -1.386, 0.0], [-3.921, -1.386, 0.0], [-7.841, -5.545, 1.96], [-7.841, 0.0, 1.96], [-3.921, 0.0, 1.96], [0.0, 0.0, 1.96], [-11.762, -5.545, 1.96], [-13.722, -4.158, 1.96], [-9.802, -4.158, 1.96], [-5.881, -4.158, 1.96], [-5.881, 1.386, 1.96], [-1.96, 1.386, 1.96], [-5.881, -2.772, 3.921], [-5.881, 2.772, 3.921], [-13.722, -8.317, 3.921], [-9.802, -8.317, 3.921], [-9.802, -2.772, 3.921], [-7.841, -6.931, 3.921], [-7.841, -1.386, 3.921], [-3.921, -1.386, 3.921], [-3.921, 4.158, 3.921], [-11.762, -6.931, 3.921], [-3.887, -0.025, 5.905], [0.01, 0.007, 5.867], [-11.788, -5.543, 5.912], [-7.85, -5.519, 5.897], [-7.864, -0.03, 5.889], [-5.88, -4.157, 5.865], [-5.88, 1.308, 5.807], [-1.949, 1.393, 5.919], [-13.726, -4.132, 5.89], [-9.829, -4.14, 5.924], [-9.836, -8.17, 7.776], [-3.888, 4.106, 7.758], [-5.852, 2.72, 7.703], [-5.84, -2.723, 7.782], [-7.86, -1.419, 7.858], [-3.874, -1.399, 7.886], [-7.846, -6.842, 7.901], [-11.857, -6.896, 7.915], [-9.855, -2.784, 7.948], [-1.975, 2.687, 7.965], [-5.846, -4.109, 9.689], [-5.697, 1.304, 9.648], [-13.403, -3.735, 9.793], [-4.108, 5.334, 9.796], [-7.774, -0.07, 9.865], [-9.935, -4.196, 9.952], [-7.796, -5.491, 9.985], [-2.074, 1.329, 10.028], [-11.96, -5.687, 10.03], [-3.912, -0.341, 10.088], [-5.682, 3.608, 10.694], [-9.404, -1.637, 11.051], [-14.197, -5.295, 11.201], [-5.952, -0.344, 11.387], [-5.947, -2.614, 11.64], [-8.68, -7.882, 11.625], [-3.245, 3.744, 11.716], [-12.509, -7.046, 11.766], [-3.749, -1.773, 12.014], [-8.275, -4.02, 12.106], [-11.381, -9.096, 12.078], [-7.273, -6.109, 12.123], [-8.631, 0.664, 12.344], [-1.876, 1.98, 12.331], [-6.266, 1.755, 12.362], [-10.392, -3.181, 12.507], [-11.451, -5.265, 12.707], [-2.428, -0.036, 12.842], [-7.794, -1.922, 12.877], [-5.232, 3.565, 13.096], [-10.424, -7.381, 13.137], [-11.885, -10.924, 13.407], [-13.471, -4.234, 13.583], [-4.288, 1.188, 13.627], [-9.206, -5.329, 13.633], [-6.793, -4.226, 13.762], [-6.652, 0.099, 13.787], [-5.462, -2.117, 14.229], [-9.716, -0.932, 14.2], [-2.928, 3.42, 14.322], [-8.141, -7.612, 14.295], [-12.456, -6.499, 14.479], [-3.312, -1.042, 14.574], [-2.036, 1.113, 14.865], [-11.165, -4.374, 14.9], [-8.541, 1.118, 14.966], [-11.493, -8.801, 14.961], [-8.839, -3.197, 14.989], [-6.225, 2.239, 15.113], [-4.882, 4.475, 15.457], [-10.123, -6.63, 15.517], [-7.518, -1.154, 15.538], [-14.401, -5.52, 15.658], [-7.816, -5.533, 15.703], [-5.219, -0.039, 15.789], [-13.097, -3.451, 16.131], [-6.539, -3.443, 16.178], [-3.919, 2.073, 16.189], [-10.762, -2.405, 16.426], [-4.244, -2.42, 16.473], [-13.378, -7.957, 16.436], [-12.077, -5.768, 16.888], [-9.473, -0.256, 16.89], [-2.912, -0.235, 16.954], [-9.757, -4.613, 16.998], [-7.171, 0.904, 17.079], [-12.387, -10.161, 16.999], [-8.485, -2.526, 17.521], [-5.862, 3.023, 17.551], [-11.082, -8.065, 17.488], [-6.197, -1.364, 17.723], [-3.573, 4.202, 17.663], [-8.787, -6.898, 17.675], [-7.486, -4.723, 18.126], [-4.873, 0.82, 18.156], [-14.016, -4.714, 18.093], [-11.717, -3.663, 18.342], [-5.211, -3.674, 18.379], [-2.578, 1.893, 18.379], [-10.411, -1.585, 18.856], [-3.878, -1.579, 18.874], [-13.012, -7.132, 18.824], [-8.147, -0.514, 19.106], [-1.572, -0.514, 19.112], [-10.712, -6.063, 19.06], [-9.425, -3.916, 19.538], [-6.833, 1.651, 19.564], [-12.013, -9.442, 19.523], [-7.156, -2.719, 19.717], [-4.51, 2.814, 19.7], [-9.713, -8.276, 19.693], [-5.873, -0.611, 20.214], [-14.968, -6.177, 20.151], [-8.46, -6.189, 20.203], [-3.524, 0.545, 20.327], [-12.654, -5.029, 20.255], [-6.166, -4.99, 20.323], [-4.874, -2.82, 20.794], [-2.181, 2.696, 20.778], [-11.37, -2.875, 20.786], [-9.099, -1.783, 21.046], [-2.533, -1.762, 21.039], [-11.603, -7.318, 20.982]]}, "structure_relaxed_in_r2scan": {"lattice_angstrom": [[-3.921, 5.545, 0.0], [-11.762, -11.089, 0.0], [-0.983, -1.263, 35.789]], "species": ["Ni", "Ni", "Ni", "Ni", "Ni", "Ni", "Nb", "Nb", "Nb", "Ni", "Ni", "Ni", "Ni", "Ni", "Ni", "Nb", "Nb", "Nb", "Si", "Ni", "Ni", "Ni", "Ni", "Ni", "Ni", "Ni", "Si", "Ni", "Ge", "Ni", "Ni", "Ni", "Si", "Ge", "Ge", "Si", "Si", "Ge", "Ni", "Si", "Ge", "Ge", "Ge", "Ni", "Nb", "Si", "Si", "Ge", "Si", "Si", "Ge", "Si", "Ge", "Ge", "Si", "Ge", "Ge", "Si", "Si", "Si", "Si", "Si", "Ge", "Ge", "Ge", "Ge", "Ge", "Si", "Si", "Si", "Si", "Si", "Ge", "Ge", "Ge", "Ge", "Ge", "Si", "Si", "Si", "Si", "Si", "Ge", "Ge", "Ge", "Ge", "Ge", "Si", "Si", "Si", "Si", "Si", "Ge", "Ge", "Ge", "Ge", "Ge", "Si", "Si", "Si", "Si", "Si", "Ge", "Ge", "Ge", "Ge", "Ge", "Si", "Si", "Si", "Si", "Si", "Ge", "Ge", "Ge", "Ge", "Ge", "Si", "Si", "Si", "Si", "Si", "Ge", "Ge", "Ge", "Ge", "Ge", "Si", "Ge", "Si", "Si", "Ge", "Ge", "Ge", "Ge", "Si", "Si", "Ge", "Ge", "Ge", "Si", "Si", "Ge", "Si", "Ge", "Si", "Si", "Ge", "Ge", "Ni", "Ni", "Si", "Ge", "Ge", "Ni", "Ni", "Si", "Si", "Ni", "Nb", "Ni", "Si", "Ni", "Ge", "Si", "Ni", "Ni", "Ni", "Ni", "Ni", "Ni", "Ni", "Ni", "Ni", "Nb", "Ni", "Nb", "Nb", "Ni", "Ni", "Ni", "Ni", "Ni", "Nb", "Nb", "Nb", "Ni", "Ni", "Ni", "Ni", "Ni", "Ni", "Ni", "Ni", "Ni", "Ni", "Ni", "Ni", "Nb", "Nb", "Nb", "Ni", "Ni", "Ni", "Ni", "Ni", "Ni", "Nb", "Nb", "Nb", "Ni", "Ni", "Ni", "Ni", "Ni", "Ni", "Ni", "Ni", "Ni", "Ni", "Ni", "Ni", "Nb", "Nb", "Nb", "Ni", "Ni", "Ni", "Ni", "Ni", "Ni", "Nb", "Nb", "Nb", "Ni", "Ni", "Ni", "Ni", "Ni", "Ni"], "cartesian_positions_angstrom": [[-6.819, 1.603, -14.251], [-11.911, -9.532, -14.239], [-9.302, -4.035, -14.208], [-4.464, 2.63, -14.054], [-7.083, -2.846, -14.05], [-9.624, -8.514, -14.078], [-14.858, -6.306, -13.61], [-5.818, -0.703, -13.572], [-8.274, -6.378, -13.534], [-6.053, -5.069, -13.522], [-12.551, -5.164, -13.527], [-3.483, 0.423, -13.522], [-11.263, -3.142, -13.0], [-2.05, 2.525, -12.998], [-4.83, -2.927, -12.923], [-2.488, -1.824, -12.849], [-11.417, -7.327, -12.937], [-9.08, -1.802, -12.814], [-7.786, -4.078, -12.218], [-1.1, 0.205, -12.198], [-7.802, 0.313, -12.122], [-5.523, 1.418, -12.126], [-10.511, -9.736, -12.026], [-9.88, -5.177, -11.802], [-4.019, 3.364, -11.696], [-6.838, -2.061, -11.487], [-12.09, -4.468, -11.402], [-9.267, -7.686, -11.292], [-3.253, 1.166, -11.366], [-13.267, -6.481, -11.396], [-4.429, -0.907, -11.247], [-6.265, -5.527, -11.149], [-10.91, -2.113, -10.965], [-3.586, -3.162, -10.798], [-12.417, -8.753, -10.972], [-15.286, -5.973, -10.486], [-11.08, -6.456, -10.323], [-6.313, 0.034, -10.262], [-9.091, -3.34, -10.262], [-8.53, -1.127, -10.171], [-8.336, -5.72, -9.888], [-5.868, -3.599, -9.958], [-13.698, -4.3, -9.655], [-3.754, 2.455, -9.24], [-1.931, -1.303, -9.774], [-4.088, 0.176, -9.167], [-5.813, 1.958, -8.419], [-1.659, 1.191, -9.082], [-9.786, -2.871, -8.088], [-13.773, -8.115, -7.632], [-11.665, -6.934, -7.938], [-9.791, -8.404, -7.71], [-7.852, -7.005, -7.792], [-7.945, -1.362, -7.757], [-5.912, -2.665, -7.752], [-4.063, 4.359, -7.88], [-3.76, -1.572, -7.602], [-7.863, 0.06, -5.849], [-3.912, -0.001, -5.834], [-0.021, 0.047, -5.835], [-11.694, -5.564, -5.919], [-7.865, -5.56, -5.874], [-9.792, -4.126, -5.957], [-5.922, -4.154, -5.871], [-5.869, 1.387, -5.985], [-1.984, 1.424, -5.814], [-13.684, -4.234, -5.813], [-5.881, 2.772, -3.921], [-1.96, 2.772, -3.921], [-9.802, -8.317, -3.921], [-9.802, -2.772, -3.921], [-5.881, -2.772, -3.921], [-7.841, -1.386, -3.921], [-3.921, -1.386, -3.921], [-3.921, 4.158, -3.921], [-11.762, -6.931, -3.921], [-7.841, -6.931, -3.921], [0.0, 0.0, -1.96], [-11.762, -5.545, -1.96], [-7.841, -5.545, -1.96], [-7.841, 0.0, -1.96], [-3.921, 0.0, -1.96], [-5.881, 1.386, -1.96], [-1.96, 1.386, -1.96], [-13.722, -4.158, -1.96], [-9.802, -4.158, -1.96], [-5.881, -4.158, -1.96], [-9.802, -8.317, 0.0], [-9.802, -2.772, 0.0], [-5.881, -2.772, 0.0], [-5.881, 2.772, 0.0], [-1.96, 2.772, 0.0], [-3.921, 4.158, 0.0], [-11.762, -6.931, 0.0], [-7.841, -6.931, 0.0], [-7.841, -1.386, 0.0], [-3.921, -1.386, 0.0], [-7.841, -5.545, 1.96], [-7.841, 0.0, 1.96], [-3.921, 0.0, 1.96], [0.0, 0.0, 1.96], [-11.762, -5.545, 1.96], [-13.722, -4.158, 1.96], [-9.802, -4.158, 1.96], [-5.881, -4.158, 1.96], [-5.881, 1.386, 1.96], [-1.96, 1.386, 1.96], [-5.881, -2.772, 3.921], [-5.881, 2.772, 3.921], [-13.722, -8.317, 3.921], [-9.802, -8.317, 3.921], [-9.802, -2.772, 3.921], [-7.841, -6.931, 3.921], [-7.841, -1.386, 3.921], [-3.921, -1.386, 3.921], [-3.921, 4.158, 3.921], [-11.762, -6.931, 3.921], [-3.895, -0.022, 5.893], [0.015, -0.002, 5.862], [-11.781, -5.553, 5.897], [-7.838, -5.52, 5.892], [-7.871, -0.027, 5.878], [-5.88, -4.149, 5.863], [-5.889, 1.308, 5.802], [-1.951, 1.379, 5.9], [-13.721, -4.142, 5.88], [-9.826, -4.152, 5.899], [-9.815, -8.168, 7.739], [-3.875, 4.092, 7.758], [-5.857, 2.721, 7.69], [-5.838, -2.698, 7.76], [-7.866, -1.398, 7.858], [-3.875, -1.371, 7.889], [-7.818, -6.846, 7.895], [-11.846, -6.911, 7.894], [-9.833, -2.804, 7.91], [-1.965, 2.666, 7.942], [-5.853, -4.052, 9.703], [-5.657, 1.301, 9.619], [-13.381, -3.7, 9.776], [-4.107, 5.312, 9.792], [-7.759, -0.011, 9.836], [-9.941, -4.189, 9.937], [-7.752, -5.475, 9.965], [-2.048, 1.324, 10.028], [-11.978, -5.68, 9.986], [-3.884, -0.323, 10.08], [-5.707, 3.597, 10.67], [-9.463, -1.62, 10.944], [-14.182, -5.259, 11.179], [-5.996, -0.321, 11.374], [-5.955, -2.587, 11.646], [-8.703, -7.941, 11.674], [-3.275, 3.823, 11.76], [-12.482, -7.014, 11.724], [-3.759, -1.728, 12.009], [-8.238, -4.03, 12.125], [-11.38, -9.106, 12.102], [-7.302, -6.132, 12.123], [-8.674, 0.663, 12.314], [-1.871, 2.048, 12.327], [-6.311, 1.78, 12.354], [-10.328, -3.142, 12.515], [-11.447, -5.234, 12.742], [-2.448, 0.027, 12.846], [-7.837, -1.915, 12.838], [-5.286, 3.605, 13.109], [-10.464, -7.368, 13.144], [-11.905, -10.916, 13.421], [-13.468, -4.196, 13.544], [-4.326, 1.215, 13.637], [-9.222, -5.32, 13.625], [-6.803, -4.249, 13.792], [-6.674, 0.093, 13.753], [-5.456, -2.116, 14.234], [-9.733, -0.96, 14.219], [-2.951, 3.418, 14.335], [-8.148, -7.629, 14.302], [-12.458, -6.499, 14.466], [-3.304, -1.036, 14.562], [-2.034, 1.119, 14.87], [-11.157, -4.377, 14.927], [-8.548, 1.103, 14.948], [-11.495, -8.794, 14.97], [-8.834, -3.202, 15.008], [-6.239, 2.257, 15.11], [-4.889, 4.493, 15.467], [-10.121, -6.624, 15.503], [-7.513, -1.14, 15.534], [-14.381, -5.53, 15.662], [-7.784, -5.556, 15.689], [-5.216, -0.03, 15.781], [-13.093, -3.454, 16.14], [-6.529, -3.448, 16.181], [-3.923, 2.076, 16.196], [-10.747, -2.385, 16.425], [-4.24, -2.409, 16.476], [-13.37, -7.95, 16.443], [-12.061, -5.794, 16.903], [-9.446, -0.255, 16.905], [-2.911, -0.242, 16.957], [-9.744, -4.611, 16.999], [-7.159, 0.915, 17.078], [-12.381, -10.164, 17.002], [-8.474, -2.533, 17.523], [-5.847, 3.018, 17.553], [-11.068, -8.083, 17.497], [-6.184, -1.347, 17.714], [-3.554, 4.216, 17.671], [-8.771, -6.896, 17.658], [-7.467, -4.726, 18.116], [-4.856, 0.818, 18.159], [-13.988, -4.721, 18.103], [-11.684, -3.666, 18.334], [-5.195, -3.662, 18.378], [-2.548, 1.889, 18.376], [-10.392, -1.584, 18.856], [-3.864, -1.582, 18.88], [-12.98, -7.144, 18.842], [-8.122, -0.517, 19.111], [-1.549, -0.533, 19.118], [-10.688, -6.08, 19.061], [-9.391, -3.93, 19.536], [-6.808, 1.651, 19.574], [-11.975, -9.475, 19.531], [-7.13, -2.717, 19.716], [-4.475, 2.812, 19.707], [-9.672, -8.286, 19.696], [-5.84, -0.622, 20.209], [-14.914, -6.198, 20.167], [-8.423, -6.195, 20.206], [-3.492, 0.547, 20.312], [-12.602, -5.027, 20.255], [-6.134, -4.983, 20.307], [-4.831, -2.824, 20.794], [-2.134, 2.664, 20.786], [-11.329, -2.886, 20.776], [-9.069, -1.781, 21.045], [-2.492, -1.768, 21.056], [-11.545, -7.335, 20.988]]}}, {"contact_face": "(001)", "contact_strains_percent": [3.2, -1.3], "area_angstrom2": 87.0, "formula": "Ge51Nb24Ni84Si52", "electron_barrier_eV": 0.63, "hole_barrier_eV": 0.4, "interface_energy_J_per_m2": 0.55, "depth_of_the_deepest_atom_whose_bonding_differs_from_the_bulks_angstrom": 4.0, "k_mesh": [4, 2, 1], "largest_force_eV_per_angstrom": 0.101, "relaxation_settled": true, "thickest_mixed_layer_angstrom": 2.7, "contact_atoms": 108, "contact_atoms_over_3.6_angstrom_from_the_semiconductors": 64, "structure_from_the_learned_potential": {"lattice_angstrom": [[3.921, 5.545, 0.0], [-11.762, 5.545, 0.0], [3.847, -1.185, 39.104]], "species": ["Nb", "Nb", "Nb", "Nb", "Ni", "Ni", "Ni", "Ni", "Ni", "Ni", "Ni", "Ni", "Ni", "Ni", "Ni", "Ni", "Si", "Si", "Ni", "Ge", "Ni", "Ge", "Ge", "Si", "Si", "Si", "Ni", "Ni", "Ni", "Ni", "Ge", "Si", "Si", "Ge", "Si", "Ni", "Ge", "Ge", "Si", "Si", "Ge", "Ge", "Si", "Si", "Ge", "Ge", "Si", "Si", "Si", "Si", "Ge", "Ge", "Ge", "Ge", "Si", "Si", "Si", "Si", "Ge", "Ge", "Ge", "Ge", "Si", "Si", "Si", "Si", "Ge", "Ge", "Ge", "Ge", "Si", "Si", "Si", "Si", "Ge", "Ge", "Ge", "Ge", "Si", "Si", "Si", "Si", "Ge", "Ge", "Ge", "Ge", "Si", "Si", "Si", "Si", "Ge", "Ge", "Ge", "Ge", "Si", "Si", "Si", "Si", "Ge", "Ge", "Ge", "Ge", "Si", "Si", "Ge", "Ge", "Si", "Ge", "Ge", "Si", "Ge", "Ge", "Ge", "Si", "Si", "Ge", "Si", "Si", "Ni", "Ge", "Ni", "Ge", "Ge", "Si", "Si", "Ni", "Ni", "Ni", "Ge", "Si", "Si", "Ni", "Ni", "Ni", "Ni", "Ni", "Ni", "Ni", "Ni", "Ni", "Nb", "Ni", "Ni", "Ni", "Nb", "Nb", "Nb", "Nb", "Nb", "Nb", "Nb", "Ni", "Ni", "Ni", "Ni", "Ni", "Ni", "Ni", "Ni", "Ni", "Ni", "Ni", "Ni", "Ni", "Ni", "Ni", "Ni", "Ni", "Ni", "Ni", "Ni", "Ni", "Ni", "Ni", "Ni", "Nb", "Nb", "Nb", "Nb", "Nb", "Nb", "Nb", "Nb", "Ni", "Ni", "Ni", "Ni", "Ni", "Ni", "Ni", "Ni", "Ni", "Ni", "Ni", "Ni", "Ni", "Ni", "Ni", "Ni", "Ni", "Ni", "Ni", "Ni", "Ni", "Ni", "Ni", "Ni", "Nb", "Nb", "Nb", "Nb"], "cartesian_positions_angstrom": [[0.757, 2.931, -14.393], [-5.09, 5.675, -14.35], [-6.151, 9.813, -14.332], [-0.257, 7.055, -14.349], [-1.786, 2.204, -14.312], [-7.658, 4.979, -14.278], [-2.666, 6.393, -14.248], [-8.554, 9.179, -13.961], [-3.44, 3.957, -13.596], [0.008, 0.549, -13.525], [-5.884, 3.31, -13.551], [-6.795, 7.285, -13.496], [-9.299, 6.747, -13.468], [-4.374, 8.104, -13.478], [-1.001, 4.566, -13.473], [1.446, 5.353, -13.278], [-0.842, 2.31, -12.327], [-6.738, 5.224, -12.22], [-8.896, 4.728, -12.015], [-2.837, 7.12, -12.001], [-3.036, 2.236, -11.902], [1.986, 3.076, -11.899], [-7.486, 10.041, -11.805], [-0.251, 5.921, -11.755], [-5.717, 8.197, -11.687], [-4.623, 3.954, -11.599], [-2.45, 4.798, -11.467], [-7.898, 7.204, -11.31], [-0.037, 3.825, -10.979], [-1.192, 7.677, -10.308], [-1.731, 1.796, -9.992], [-8.004, 5.304, -10.003], [-11.747, 5.696, -9.781], [-9.768, 7.073, -9.774], [-3.764, 5.472, -9.756], [-5.887, 4.436, -9.672], [-5.815, 6.892, -9.676], [-1.125, 5.512, -9.491], [-1.891, 8.14, -8.141], [-1.997, 2.741, -7.795], [-7.802, 9.784, -7.855], [-7.764, 4.085, -7.89], [-9.772, 8.427, -7.829], [-5.871, 8.338, -7.807], [-0.071, 4.138, -7.75], [-3.961, 4.111, -7.75], [-7.822, 5.522, -5.934], [-3.924, 5.561, -5.861], [0.029, 0.022, -5.869], [-0.034, 5.564, -5.844], [-5.883, 6.934, -5.867], [-1.974, 6.963, -5.954], [-9.772, 6.96, -5.902], [-1.968, 1.344, -5.86], [-5.881, 8.317, -3.921], [-5.881, 2.772, -3.921], [1.96, 2.772, -3.921], [-1.96, 2.772, -3.921], [-7.841, 4.158, -3.921], [-3.921, 4.158, -3.921], [-7.841, 9.703, -3.921], [0.0, 4.158, -3.921], [-7.841, 5.545, -1.96], [-3.921, 5.545, -1.96], [0.0, 0.0, -1.96], [0.0, 5.545, -1.96], [-5.881, 6.931, -1.96], [-1.96, 6.931, -1.96], [-9.802, 6.931, -1.96], [-1.96, 1.386, -1.96], [-5.881, 8.317, 0.0], [-5.881, 2.772, 0.0], [1.96, 2.772, 0.0], [-1.96, 2.772, 0.0], [-7.841, 4.158, 0.0], [-3.921, 4.158, 0.0], [-7.841, 9.703, 0.0], [0.0, 4.158, 0.0], [-7.841, 5.545, 1.96], [-3.921, 5.545, 1.96], [0.0, 0.0, 1.96], [0.0, 5.545, 1.96], [-5.881, 6.931, 1.96], [-1.96, 6.931, 1.96], [-9.802, 6.931, 1.96], [-1.96, 1.386, 1.96], [-5.881, 8.317, 3.921], [-5.881, 2.772, 3.921], [1.96, 2.772, 3.921], [-1.96, 2.772, 3.921], [-7.841, 4.158, 3.921], [-3.921, 4.158, 3.921], [-7.841, 9.703, 3.921], [0.0, 4.158, 3.921], [-7.843, 5.496, 5.9], [-3.93, 5.542, 5.899], [-0.013, -0.012, 5.911], [0.013, 5.577, 5.87], [-5.9, 6.902, 5.854], [-1.962, 6.944, 5.924], [-9.797, 6.893, 5.852], [-1.951, 1.421, 5.898], [-9.787, 8.333, 7.756], [-1.952, 2.873, 7.828], [0.036, 4.174, 7.804], [-7.865, 4.072, 7.853], [-5.92, 8.276, 7.803], [-3.965, 4.199, 7.896], [-7.832, 9.711, 7.9], [-1.957, 8.277, 7.957], [-9.885, 6.911, 9.642], [-1.8, 1.515, 9.752], [-6.036, 6.898, 9.741], [0.236, 5.578, 9.74], [-7.978, 5.461, 9.789], [-1.848, 6.786, 9.888], [-7.866, 10.98, 9.972], [-3.874, 5.452, 10.0], [-9.742, 5.367, 11.527], [-3.697, 3.579, 11.595], [-4.576, 7.055, 11.573], [-6.508, 8.579, 11.736], [-7.767, 4.05, 11.782], [1.28, 5.167, 11.795], [-9.52, 7.933, 11.774], [-0.512, 6.847, 11.878], [-8.324, 9.932, 11.923], [-2.068, 1.964, 12.067], [-0.116, 2.992, 12.228], [-2.59, 6.326, 12.409], [-5.801, 5.35, 12.431], [-2.479, 4.225, 13.531], [-8.457, 6.84, 13.463], [-10.931, 6.331, 13.49], [-5.019, 3.452, 13.564], [-3.534, 8.191, 13.636], [-0.098, 4.928, 13.636], [-5.99, 7.449, 13.684], [2.368, 5.614, 13.732], [-7.672, 9.342, 14.241], [-9.24, 4.485, 14.304], [-0.852, 2.463, 14.39], [-1.737, 6.608, 14.43], [-6.809, 5.121, 14.406], [1.668, 3.157, 14.402], [-3.273, 1.775, 14.445], [-4.23, 5.819, 14.515], [-7.233, 7.253, 15.815], [-0.308, 0.341, 15.816], [-1.313, 4.501, 15.89], [-6.24, 3.102, 15.87], [-4.772, 7.957, 15.888], [-9.652, 6.57, 15.826], [1.13, 5.221, 15.917], [-3.766, 3.782, 15.952], [-3.057, 6.225, 16.682], [-8.0, 4.825, 16.619], [-8.93, 9.002, 16.613], [-2.051, 2.072, 16.653], [-5.493, 5.524, 16.662], [-6.459, 9.685, 16.597], [0.432, 2.773, 16.621], [-0.56, 6.929, 16.678], [-3.546, 8.302, 18.078], [-8.44, 6.909, 18.049], [2.362, 5.537, 18.062], [-2.551, 4.145, 18.101], [-5.985, 7.608, 18.057], [-10.864, 6.228, 18.043], [-0.086, 4.846, 18.082], [-5.001, 3.453, 18.104], [-6.736, 5.174, 18.788], [-7.69, 9.34, 18.762], [-0.817, 2.422, 18.785], [-1.816, 6.575, 18.814], [-4.276, 5.876, 18.95], [-9.177, 4.484, 18.924], [1.629, 3.109, 18.913], [-3.275, 1.722, 18.941], [-7.207, 7.256, 20.267], [-0.332, 0.333, 20.259], [-1.323, 4.494, 20.294], [-6.236, 3.11, 20.299], [-4.759, 7.956, 20.419], [-9.652, 6.571, 20.398], [1.135, 5.186, 20.409], [-3.774, 3.799, 20.435], [-3.045, 6.226, 21.159], [-7.958, 4.831, 21.16], [-8.905, 8.998, 21.118], [-2.042, 2.075, 21.128], [-5.496, 5.528, 21.157], [-6.467, 9.69, 21.139], [0.4, 2.754, 21.121], [-0.598, 6.922, 21.14], [-3.527, 8.305, 22.58], [-8.422, 6.897, 22.548], [2.379, 5.539, 22.542], [-2.537, 4.163, 22.593], [-6.0, 7.614, 22.549], [-10.882, 6.209, 22.557], [-0.104, 4.848, 22.553], [-5.018, 3.463, 22.575], [-6.72, 5.17, 23.33], [-7.698, 9.354, 23.301], [-0.818, 2.411, 23.279], [-1.809, 6.569, 23.321], [-4.281, 5.912, 23.411], [-9.18, 4.455, 23.433], [1.634, 3.121, 23.343], [-3.27, 1.73, 23.335]]}, "structure_relaxed_in_r2scan": {"lattice_angstrom": [[3.921, 5.545, 0.0], [-11.762, 5.545, 0.0], [3.842, -1.2, 39.095]], "species": ["Nb", "Nb", "Nb", "Nb", "Ni", "Ni", "Ni", "Ni", "Ni", "Ni", "Ni", "Ni", "Ni", "Ni", "Ni", "Ni", "Si", "Si", "Ni", "Ge", "Ni", "Ge", "Ge", "Si", "Si", "Si", "Ni", "Ni", "Ni", "Ni", "Ge", "Si", "Si", "Ge", "Si", "Ni", "Ge", "Ge", "Si", "Si", "Ge", "Ge", "Si", "Si", "Ge", "Ge", "Si", "Si", "Si", "Si", "Ge", "Ge", "Ge", "Ge", "Si", "Si", "Si", "Si", "Ge", "Ge", "Ge", "Ge", "Si", "Si", "Si", "Si", "Ge", "Ge", "Ge", "Ge", "Si", "Si", "Si", "Si", "Ge", "Ge", "Ge", "Ge", "Si", "Si", "Si", "Si", "Ge", "Ge", "Ge", "Ge", "Si", "Si", "Si", "Si", "Ge", "Ge", "Ge", "Ge", "Si", "Si", "Si", "Si", "Ge", "Ge", "Ge", "Ge", "Si", "Si", "Ge", "Ge", "Si", "Ge", "Ge", "Si", "Ge", "Ge", "Ge", "Si", "Si", "Ge", "Si", "Si", "Ni", "Ge", "Ni", "Ge", "Ge", "Si", "Si", "Ni", "Ni", "Ni", "Ge", "Si", "Si", "Ni", "Ni", "Ni", "Ni", "Ni", "Ni", "Ni", "Ni", "Ni", "Nb", "Ni", "Ni", "Ni", "Nb", "Nb", "Nb", "Nb", "Nb", "Nb", "Nb", "Ni", "Ni", "Ni", "Ni", "Ni", "Ni", "Ni", "Ni", "Ni", "Ni", "Ni", "Ni", "Ni", "Ni", "Ni", "Ni", "Ni", "Ni", "Ni", "Ni", "Ni", "Ni", "Ni", "Ni", "Nb", "Nb", "Nb", "Nb", "Nb", "Nb", "Nb", "Nb", "Ni", "Ni", "Ni", "Ni", "Ni", "Ni", "Ni", "Ni", "Ni", "Ni", "Ni", "Ni", "Ni", "Ni", "Ni", "Ni", "Ni", "Ni", "Ni", "Ni", "Ni", "Ni", "Ni", "Ni", "Nb", "Nb", "Nb", "Nb"], "cartesian_positions_angstrom": [[0.757, 2.955, -14.401], [-5.093, 5.702, -14.383], [-6.164, 9.822, -14.352], [-0.278, 7.099, -14.356], [-1.794, 2.232, -14.303], [-7.675, 5.02, -14.314], [-2.67, 6.405, -14.26], [-8.571, 9.192, -13.9], [-3.456, 3.995, -13.585], [-0.016, 0.582, -13.511], [-5.902, 3.366, -13.572], [-6.802, 7.301, -13.502], [-9.317, 6.742, -13.493], [-4.366, 8.118, -13.489], [-1.016, 4.591, -13.466], [1.404, 5.364, -13.299], [-0.856, 2.342, -12.319], [-6.76, 5.239, -12.282], [-8.884, 4.703, -12.024], [-2.842, 7.15, -12.02], [-3.053, 2.266, -11.913], [1.961, 2.961, -11.871], [-7.447, 10.034, -11.83], [-0.294, 5.972, -11.746], [-5.693, 8.176, -11.677], [-4.67, 3.975, -11.58], [-2.515, 4.835, -11.462], [-7.849, 7.144, -11.299], [-0.028, 3.897, -11.043], [-1.236, 7.695, -10.339], [-1.674, 1.814, -10.007], [-8.011, 5.232, -10.012], [-11.721, 5.676, -9.789], [-9.7, 7.014, -9.717], [-3.746, 5.436, -9.692], [-5.891, 4.456, -9.603], [-5.764, 6.883, -9.656], [-1.135, 5.509, -9.48], [-1.882, 8.099, -8.124], [-1.993, 2.735, -7.789], [-7.801, 9.784, -7.855], [-7.761, 4.07, -7.869], [-9.776, 8.424, -7.823], [-5.874, 8.325, -7.792], [-0.072, 4.141, -7.734], [-3.976, 4.069, -7.713], [-7.821, 5.529, -5.921], [-3.927, 5.551, -5.85], [0.03, 0.018, -5.87], [-0.029, 5.56, -5.827], [-5.88, 6.931, -5.854], [-1.977, 6.948, -5.95], [-9.776, 6.963, -5.899], [-1.966, 1.338, -5.859], [-5.881, 8.317, -3.921], [-5.881, 2.772, -3.921], [1.96, 2.772, -3.921], [-1.96, 2.772, -3.921], [-7.841, 4.158, -3.921], [-3.921, 4.158, -3.921], [-7.841, 9.703, -3.921], [0.0, 4.158, -3.921], [-7.841, 5.545, -1.96], [-3.921, 5.545, -1.96], [0.0, 0.0, -1.96], [0.0, 5.545, -1.96], [-5.881, 6.931, -1.96], [-1.96, 6.931, -1.96], [-9.802, 6.931, -1.96], [-1.96, 1.386, -1.96], [-5.881, 8.317, 0.0], [-5.881, 2.772, 0.0], [1.96, 2.772, 0.0], [-1.96, 2.772, 0.0], [-7.841, 4.158, 0.0], [-3.921, 4.158, 0.0], [-7.841, 9.703, 0.0], [0.0, 4.158, 0.0], [-7.841, 5.545, 1.96], [-3.921, 5.545, 1.96], [0.0, 0.0, 1.96], [0.0, 5.545, 1.96], [-5.881, 6.931, 1.96], [-1.96, 6.931, 1.96], [-9.802, 6.931, 1.96], [-1.96, 1.386, 1.96], [-5.881, 8.317, 3.921], [-5.881, 2.772, 3.921], [1.96, 2.772, 3.921], [-1.96, 2.772, 3.921], [-7.841, 4.158, 3.921], [-3.921, 4.158, 3.921], [-7.841, 9.703, 3.921], [0.0, 4.158, 3.921], [-7.833, 5.499, 5.903], [-3.926, 5.552, 5.885], [-0.023, -0.002, 5.899], [0.012, 5.577, 5.865], [-5.892, 6.914, 5.857], [-1.958, 6.946, 5.92], [-9.794, 6.883, 5.848], [-1.959, 1.428, 5.902], [-9.791, 8.32, 7.74], [-1.956, 2.88, 7.833], [0.039, 4.167, 7.781], [-7.848, 4.088, 7.87], [-5.915, 8.304, 7.794], [-3.967, 4.22, 7.876], [-7.846, 9.715, 7.877], [-1.939, 8.287, 7.943], [-9.913, 6.905, 9.637], [-1.782, 1.526, 9.777], [-6.038, 6.934, 9.742], [0.258, 5.578, 9.701], [-7.975, 5.484, 9.807], [-1.821, 6.77, 9.863], [-7.875, 10.942, 9.954], [-3.853, 5.455, 9.978], [-9.714, 5.376, 11.518], [-3.727, 3.582, 11.577], [-4.549, 7.065, 11.549], [-6.466, 8.614, 11.742], [-7.753, 4.045, 11.827], [1.271, 5.156, 11.767], [-9.512, 7.9, 11.785], [-0.516, 6.865, 11.874], [-8.342, 9.894, 11.905], [-2.089, 1.984, 12.089], [-0.12, 2.983, 12.203], [-2.576, 6.327, 12.43], [-5.742, 5.316, 12.4], [-2.474, 4.22, 13.539], [-8.446, 6.825, 13.467], [-10.931, 6.336, 13.482], [-5.011, 3.423, 13.586], [-3.549, 8.174, 13.654], [-0.1, 4.936, 13.602], [-5.988, 7.416, 13.654], [2.358, 5.631, 13.684], [-7.681, 9.355, 14.207], [-9.258, 4.491, 14.324], [-0.853, 2.458, 14.372], [-1.734, 6.604, 14.444], [-6.818, 5.095, 14.344], [1.667, 3.149, 14.406], [-3.279, 1.77, 14.471], [-4.231, 5.811, 14.529], [-7.22, 7.248, 15.804], [-0.32, 0.323, 15.798], [-1.312, 4.495, 15.888], [-6.244, 3.103, 15.868], [-4.775, 7.949, 15.899], [-9.656, 6.565, 15.847], [1.128, 5.212, 15.905], [-3.764, 3.783, 15.971], [-3.041, 6.225, 16.687], [-7.996, 4.832, 16.606], [-8.919, 8.986, 16.607], [-2.042, 2.078, 16.654], [-5.505, 5.516, 16.66], [-6.474, 9.674, 16.598], [0.423, 2.753, 16.605], [-0.563, 6.928, 16.685], [-3.552, 8.303, 18.08], [-8.437, 6.91, 18.044], [2.362, 5.529, 18.052], [-2.547, 4.142, 18.103], [-5.988, 7.614, 18.056], [-10.873, 6.227, 18.04], [-0.082, 4.844, 18.079], [-5.003, 3.458, 18.103], [-6.739, 5.176, 18.778], [-7.693, 9.341, 18.771], [-0.812, 2.415, 18.778], [-1.817, 6.579, 18.812], [-4.28, 5.879, 18.942], [-9.181, 4.494, 18.917], [1.631, 3.107, 18.908], [-3.272, 1.721, 18.936], [-7.212, 7.255, 20.254], [-0.332, 0.331, 20.252], [-1.317, 4.495, 20.281], [-6.239, 3.11, 20.285], [-4.768, 7.961, 20.404], [-9.654, 6.57, 20.401], [1.139, 5.182, 20.395], [-3.777, 3.803, 20.425], [-3.049, 6.232, 21.14], [-7.962, 4.828, 21.141], [-8.902, 8.995, 21.115], [-2.041, 2.076, 21.113], [-5.503, 5.528, 21.14], [-6.469, 9.689, 21.138], [0.401, 2.75, 21.11], [-0.599, 6.92, 21.122], [-3.541, 8.304, 22.563], [-8.426, 6.887, 22.55], [2.377, 5.53, 22.535], [-2.543, 4.169, 22.57], [-5.998, 7.625, 22.538], [-10.872, 6.199, 22.561], [-0.089, 4.855, 22.539], [-5.017, 3.468, 22.561], [-6.723, 5.174, 23.307], [-7.699, 9.355, 23.313], [-0.819, 2.416, 23.254], [-1.816, 6.582, 23.296], [-4.292, 5.917, 23.389], [-9.175, 4.45, 23.44], [1.633, 3.112, 23.332], [-3.273, 1.736, 23.316]]}}], "notes_on_the_results": {"notes": ["in all of its cells the two crystals have mixed, so the interface isn't abrupt: the barrier there is that of the mixed layer found, and not of the contact's own crystal and face, and the interface energy includes the heat of that reaction, as far as this thin cell and short search let it go", "the search could add or remove atoms at the chemical potentials given, as if from a reservoir, and the interface energy includes what that gained; had the two crystals been their only source, with pure elements left over, the same cells would give 0.66 J/m², or less if those elements reacted in turn"]}, "run_times": ["structure search with the learned potential PET-MAD, 6 runs (154 to 265 atoms): 705 to 1,569 s each on 16 vCPUs (AMD EPYC, Intel Xeon).", "r²SCAN relaxation in our DFT code, 3 runs (154 to 211 atoms): 340 to 414 s each on 16 vCPUs (Intel Xeon).", "r²SCAN single point in our DFT code (194 atoms): 3,787 s on 16 vCPUs (Intel Xeon).", "r²SCAN single point in our DFT code (154 atoms): 246 s on 16 vCPUs (AMD EPYC).", "r²SCAN relaxation in our DFT code (240 atoms): 724 s on 60 vCPUs (AMD EPYC).", "r²SCAN single point in our DFT code, 2 runs (211 to 240 atoms): 282 to 360 s each on 60 vCPUs (Intel Xeon)."]}